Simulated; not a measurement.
{"formula": "BaHfSi3O9", "space_group": "P-6c2", "property": "barrier to an ion's migration", "of": {"ion": "Ba", "charge": 2, "mechanism": "interstitial", "path": "the easiest"}, "method": {"name": "r²SCAN in a supercell, on paths from nudged elastic bands in the learned potential PET-MAD", "program": "The DFT code, with UPET 0.3.1 and ASE 3.30 for the paths", "known_error": "For insulators' own interstitials we have compared only four barriers with measurements, and plain r²SCAN was 0.2 to 0.4 eV too low for F in three fluorites, and 0.06 for Ag in AgBr; the highest of those barriers is about 1.0 eV."}, "notes": ["The barrier is the least energy, above the lowest form of one isolated interstitial, at which the hops that were found join into an endless path. The energy to make the interstitial, its binding to other defects, and zero-point motion are left out.", "The supercell has 84 atoms and repeats every 10.0 Å, with the crystal's lattice held. The interstitial is made by adding Ba²⁺, against a uniform background charge, so no polaron goes with it.", "The potential's own figures and the hops' lengths come from structures that the learned potential PET-MAD relaxed and DFT didn't. The potential was trained on r²SCAN, and has no notion of charge.", "Within one search, any second potential only recalculates the energies, with no atom moved, and its figures aren't given here.", "The search follows a limited number of forms and hops, and can miss a lower path.", "Fixed settings of the search for hops, unless a run says otherwise: BFGS relaxes the defect's forms to 0.015 eV/Å or for 150 steps, whichever comes first. Each hop is first relaxed halfway along, in up to 5 of the roomiest ways past the atoms in between. Only hops that may bear on a barrier, and a few more, get a band, by one of those ways. Another way gets one only if its middle lies below that band's top, so a lower way can be missed. A band starts with 5 to 9 images between its ends, and has springs of 1 eV/Å² and the improved tangent. FIRE moves it to 0.3 eV/Å or for 25 steps, and then, with its top image climbing and looser limits for the others, to 0.04 eV/Å or for 80 steps. A band that passes a resting place is split there. A top image that hasn't settled is then moved on its own, by BFGS. A hop is given up if its ends relax to other places, if over 0.12 eV/Å is left on its top image, or if an atom jumps over 2.2 Å between images. In a larger cell BFGS relaxes each form and saddle to 0.01 eV/Å or for 110 steps, with a saddle kept from moving along its unstable mode, or along its band if none is found. It counts as lost there if its fastest atom's distance to one of its 4 nearest neighbours changes by over 0.3 Å. Any band still running 120 minutes into the search is stopped, and so is any relaxation at 180 minutes.", "Fixed settings of the denser bands in PET-MAD: up to 12 hops that still have no saddle, and may decide the easiest path or the barrier that was asked for, get such bands from two starts, and keep the lower. Those have 7 to 35 images between their ends, whatever number the run has set, and springs of 5 eV/Å². FIRE moves them whole for up to 250 steps, and only then do their top images climb, by BFGS. They are given up 220 minutes into the search, and in this potential the search's other two limits on time are 180 minutes longer than usual.", "Fixed settings of DFT's correction of a hop: it takes up to 10 quasi-Newton steps, which start from the potential's force constants and move no atom over 0.2 Å. They end once the next is predicted to change the energy by under 0.02 eV, or 0.06 after the last that is allowed, and that change is added. A saddle whose first forces reach 0.15 eV/Å (rms) is also tested by a step off it, if any step is left.", "The values leave out spin–orbit coupling.", "The remaining notes are on the crystal's structure and ground state.", "The gap in r²SCAN is typically 20 to 30% too narrow, by our tests."], "caution": "Some of these results are doubtful; see the notes after them.", "structure": {"cell": {"a": 6.772, "c": 10.021}, "sites": [["Ba", "2a", 0, 0, 0], ["Hf", "2c", "1/3", "2/3", 0], ["Si", "6k", 0.4443, 0.0529, 0.25], ["O", "6k", 0.4202, 0.2827, 0.25], ["O", "12l", 0.0869, 0.4081, 0.1165]], "relaxed_in": "r²SCAN", "starting_structure": "a calculated one from the Materials Project"}, "values": {"barrier_eV": 2.71, "path_crosses_the_crystal": "along c", "hops_calculated_in_DFT": [{"between": "form B and form B", "atoms_move_by_Å": [2.45, 2.45], "saddle_above_the_lowest_form_eV": 2.71}, {"between": "form A and form A", "atoms_move_by_Å": [3.91, 3.91], "saddle_above_the_lowest_form_eV": 2.96}], "energy_above_the_lowest_form_eV": {"form A": 0.0, "form B": 2.54}, "neighbours_of_the_ion_that_moves_farthest": {"at_the_limiting_saddle": "6 O at 2.63 to 2.73 Å and 3 Si at 3.11 Å", "nearest_other_atom_there": "Ba at 3.23 Å", "nearest_O_there_had_they_not_moved": "2.56 to 2.67 Å"}, "by_the_learned_potential_alone": {"barrier_without_size_correction_eV": null, "energies_along_the_limiting_hop_without_size_correction_eV": [2.21, 2.25, 2.35, 2.39, 2.33, 2.24, 2.21], "limiting_hop_bows_by_Å": 0.0}}, "ground_state": {"method": "r²SCAN", "program": "dft", "energy_above_hull_meV_per_atom": 0, "magnetic_order": "none"}, "notes_on_the_results": {"notes": ["As the potential relaxes it in this supercell, without DFT, the interstitial can rest in several forms. Form A is at (0.67, 0.33, 0.00), with 12 O at 2.75 to 3.02 Å and 6 Si at 3.16 Å. Form B, which is 2.21 eV higher, is at (0.00, 0.00, 0.25), with 9 O at 2.63 to 2.83 Å, 3 Si at 2.98 Å and 2 Ba at 3.23 Å.", "The search found no way from form A onto the endless path that is as low as the path itself, whose forms lie about 2.5 eV or more above that one. That difference is part of the barrier, which therefore suits interstitials that have had time to settle among their forms. One that is already on the path moves more easily. For the lowest interstitial and the other form, DFT's energy is that of a structure which the potential relaxed and DFT didn't, since DFT's forces on it were already small.", "The barrier isn't corrected for the strain between the defect and its periodic copies, which is often worth 0.1 eV. The potential's correction, from a cell of 252 atoms (15.4 Å), wasn't applied, since its energies shift there against each other by up to 0.50 eV, which is more than strain would explain, so the cell's size may matter more than usual. With the larger cell's energies, the potential's own barrier would go from 2.39 to 1.94 eV. No elastic band was run there, and its forms and saddles were only relaxed again, so one of them may have turned into another. By a sum over point charges, the charge's interaction with its copies makes the barrier too high by about 0.8 eV divided by the static permittivity, which wasn't calculated.", "On the potential's interstitial and saddle, r²SCAN found forces of 0.10 eV/Å (rms). Relaxing the saddle in r²SCAN moved atoms by up to 0.04 Å. That took 1 step for the saddle.", "Of 5 candidate hops, the potential has a finished band for 4. The search dropped 1 of the 5 beforehand, for lying over about 5 eV halfway or for sliding to another resting place. With no correction for the cell's size, it has the limiting hop's top at 2.39 eV. The lowest hop that this calculation left to the potential is one from form A to form B, in which 2 atoms move together, by 3.91 and 2.45 Å, with its top at 3.40 eV.", "Joining hops into one network in all three directions takes 3.60 eV, by a calculation that rests partly on structures which only the potential relaxed.", "The potential's own barrier has no value, since the interstitial's forms shift against each other by 0.42 eV between supercells of 84 and 252 atoms. Taken as they stand, its energies give 2.39 eV in this supercell."]}, "run_times": {"this_property": ["The learned potential PET-MAD, relaxations and nudged elastic bands for an interstitial's hops, then single points of the smaller cell in PET-OMat (85 atoms, at least 4 paths, minima and saddles relaxed again with 253 atoms): 23 min on 16 vCPUs (AMD EPYC).", "The learned potential PET-MAD, finite-difference Hessian to precondition DFT's steps, 4 runs (85 atoms): 70 s to 1.7 min each on 4 vCPUs (AMD EPYC), summing to 6.2 min.", "r²SCAN single point, 6 runs (85 atoms, 1 k-point, charged cell): 25 to 32 s each on 4 vCPUs (AMD EPYC), summing to 2.8 min.", "Together these used 6.8 vCPU-hours."]}}